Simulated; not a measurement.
{"formula": "C2H6KNO4S2", "space_group": "P2_1/c", "property": "effective masses", "method": {"name": "r²SCAN+rVV10 without spin–orbit coupling or phonons, as the bare bands' conductivity masses, averaged over each edge's carriers at 300 K", "program": "The DFT code and BoltzTraP2 26.3.1", "known_error": "We have no test on bands as narrow as its holes', whose masses depend strongly on the functional, and whose real carriers often hop as small polarons, while in our tests the electrons' masses of 12 semiconductors were 8% off HSE06's."}, "notes": ["A carrier's mass is the harmonic mean over directions.", "The distance to the next band is the least at one k-point, among the states within 0.1 eV of the edge.", "A density-of-states mass gives the effective density of states at 300 K, and can lie under the conductivity mass where a band isn't parabolic.", "Values are capped at 50 mₑ. A heavier mass is only rough, and the interpolation's noise can make it far too light.", "Coordinates of k are in the reciprocal axes of the conventional cell.", "The remaining notes are on the crystal's structure and ground state.", "The gap in r²SCAN+rVV10 is typically 20 to 30% too narrow, by our tests."], "structure": {"cell": {"a": 7.516, "b": 8.372, "c": 11.824, "beta": 107.55}, "sites": [["K", "4e", 0.0675, 0.0228, 0.2893], ["C", "4e", 0.3052, 0.5835, 0.5271], ["C", "4e", 0.408, 0.1656, 0.6046], ["O", "4e", 0.008, 0.7265, 0.3982], ["O", "4e", 0.0543, 0.7041, 0.6127], ["O", "4e", 0.3109, 0.5317, 0.2471], ["O", "4e", 0.4357, 0.1111, 0.3307], ["N", "4e", 0.2353, 0.5969, 0.0269], ["H", "4e", 0.2324, 0.0302, 0.0218], ["H", "4e", 0.2794, 0.2279, 0.6006], ["H", "4e", 0.3577, 0.5964, 0.4513], ["H", "4e", 0.4176, 0.594, 0.6103], ["H", "4e", 0.4348, 0.1644, 0.5191], ["H", "4e", 0.5245, 0.2173, 0.6734], ["S", "4e", 0.1375, 0.7341, 0.518], ["S", "4e", 0.3836, 0.5323, 0.1459]], "relaxed_in": "r²SCAN+rVV10", "starting_structure": "a measured one from the Crystallography Open Database"}, "values": {"electron_mass_mₑ": 0.67, "electron_masses_by_direction_mₑ": {"at 6° from the normal to the ab plane": 0.58, "at 6° from a": 0.64, "along b": 0.83}, "electron_density_of_states_mass_mₑ": 0.66, "effective_density_of_conduction_states_at_300_K_per_cm3": 1.3e+19, "conduction_bottom_at": "Γ", "distance_to_the_next_conduction_band_eV": 0.43, "hole_mass_mₑ": 19, "hole_masses_by_direction_mₑ": {"along a": 7.0, "along b": "over 50", "normal to the ab plane": "over 50"}, "hole_density_of_states_mass_mₑ": 17, "effective_density_of_valence_states_at_300_K_per_cm3": 1.7e+21, "valence_top_at": "zone-boundary point k = (0.5, 0.5, −0.5)", "distance_to_the_next_valence_band_eV": 0.0}, "ground_state": {"method": "r²SCAN+rVV10", "program": "dft", "energy_above_hull_meV_per_atom": 211, "magnetic_order": "none"}, "notes_on_the_results": {"notes": ["Holes, whose edge lies at the zone-boundary point k = (0.5, 0.5, −0.5): 6.95 mₑ along a, 90 along b and 480 normal to the ab plane, with a harmonic mean of 19.1. Their density-of-states mass, with all bands and valleys, is 16.8 mₑ. Two bands meet at the edge, to within 5 meV."]}, "run_times": {"this_property": ["r²SCAN+rVV10 single point with band energies, 6 runs (64 atoms, 12 k-points): from 8 s (bands at 1 k-point) to 3.1 min (bands at 320 k-points) on 16 vCPUs, summing to 6.5 min.", "BoltzTraP2, band interpolation and Boltzmann transport (64 atoms, 6 bands, 321 irreducible k-points): 3 s on 4 vCPUs (AMD EPYC).", "Together these used 1.7 vCPU-hours."]}}